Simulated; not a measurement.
{"formula": "Tl2ThAs2O6", "space_group": "C2/m", "property": "Bader charges", "method": {"name": "r²SCAN+rVV10, with Bader's analysis of the density", "program": "our DFT code", "known_error": "In our tests on over 100 crystals, our DFT code's and VASP's mean charges of an element differed by 0.01 e in the median, and by about 0.3 e at most, in perchlorates, where our DFT code's match a calculation with all the electrons."}, "notes": ["A Bader charge is not an oxidation state: in a salt it's usually smaller, and in an alloy it also counts how the atoms share the space.", "Our own script averages the atoms' charges, and gives any maximum of the density on a bond between two like atoms of a non-metal or metalloid to those atoms.", "The values leave out spin–orbit coupling.", "The remaining notes are on the crystal's structure and ground state.", "The gap in r²SCAN+rVV10 is typically 20 to 30% too narrow, by our tests.", "With spin–orbit coupling a gap in r²SCAN+rVV10 is usually too narrow, so it needn't be nearer the real one than the gap without."], "values": {"mean_charges_e": {"Tl": 0.73, "Th": 2.82, "As": 1.75, "O": -1.3}, "mean_basin_volumes_Å3": {"Tl": 28.9, "Th": 18.0, "As": 18.2, "O": 15.8}}, "structure": {"cell": {"a": 10.494, "b": 6.055, "c": 6.874, "beta": 100.65}, "sites": [["Tl", "4i", 0.3095, 0, 0.797], ["Th", "2a", 0, 0, 0], ["As", "4i", 0.3711, 0, 0.3067], ["O", "4i", 0.2099, 0, 0.1708], ["O", "8j", 0.0661, 0.2799, 0.8157]], "relaxed_in": "r²SCAN+rVV10", "starting_structure": "a calculated one from the Alexandria database"}, "ground_state": {"method": "r²SCAN+rVV10", "program": "our DFT code", "energy_above_hull_meV_per_atom": 68, "magnetic_order": "none"}, "notes_on_the_results": {"notes": ["The basins leave out 4% of the cell, where the density is under 0.001 electrons per bohr³."]}, "run_times": {"this_property": ["Our DFT code, r²SCAN+rVV10 single point with Bader charges (11 atoms, 180 k-points): 10 s on 16 vCPUs (Intel Xeon)."]}}